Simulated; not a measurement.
{"formula": "NiCr2Ti3(PO4)6", "space_group": "P1", "property": "effective masses", "method": {"name": "r²SCAN+U without spin–orbit coupling or phonons, as the bare bands' conductivity masses, averaged over each edge's carriers at 300 K", "program": "The DFT code and BoltzTraP2 26.3.1"}, "notes": ["A carrier's mass is the harmonic mean over directions.", "The distance to the next band is the least at one k-point, among the states within 0.1 eV of the edge.", "A density-of-states mass is that of one band with both spins which would hold as many carriers.", "The moments are held in their order, which a real crystal may have lost at 300 K. Another order, even of nearly the same energy, can halve or double a heavy mass.", "Values are capped at 50 mₑ. A heavier mass is only rough, and the interpolation's noise can make it far too light.", "These masses can depend strongly on the U, and with the same U two codes differed by a quarter in one of our tests. Real carriers in such a crystal may hop as small polarons, which are left out.", "Coordinates of k are in the reciprocal axes of the conventional cell.", "The remaining notes are on the crystal's structure and ground state.", "In our tests on oxides, the gap in r²SCAN with a U missed measured ones by 0.5 eV on average, and was about as often too wide as too narrow.", "r²SCAN+U can choose the wrong magnetic order, or give one to a crystal that really has none.", "With a U, an order of the d orbitals can distort a crystal far more than it really does."], "caution": "Some of these results are doubtful; see the notes after them.", "structure": {"cell": {"a": 8.435, "b": 8.438, "c": 8.571, "alpha": 118.34, "beta": 91.58, "gamma": 119.26}, "sites": [["Ni", "1a", 0, 0, 0], ["Cr", "1a", 0.1424, 0.7234, 0.8641], ["Cr", "1a", 0.6401, 0.7192, 0.358], ["Ti", "1a", 0.2821, 0.4268, 0.7126], ["Ti", "1a", 0.4952, 0.0076, 0.5041], ["Ti", "1a", 0.7852, 0.4214, 0.2092], ["P", "1a", 0.0945, 0.9212, 0.6046], ["P", "1a", 0.1869, 0.5045, 0.106], ["P", "1a", 0.3948, 0.2308, 0.3215], ["P", "1a", 0.5922, 0.9218, 0.8207], ["P", "1a", 0.6907, 0.5049, 0.8946], ["P", "1a", 0.8894, 0.1967, 0.3911], ["O", "1a", 0.0228, 0.5207, 0.1715], ["O", "1a", 0.0551, 0.3798, 0.5827], ["O", "1a", 0.0982, 0.8878, 0.7633], ["O", "1a", 0.1377, 0.1469, 0.671], ["O", "1a", 0.162, 0.2964, 0.0509], ["O", "1a", 0.1895, 0.538, 0.9418], ["O", "1a", 0.2343, 0.0458, 0.1361], ["O", "1a", 0.249, 0.9049, 0.522], ["O", "1a", 0.3386, 0.3504, 0.4852], ["O", "1a", 0.3842, 0.6982, 0.2697], ["O", "1a", 0.3937, 0.7466, 0.811], ["O", "1a", 0.4779, 0.1323, 0.3789], ["O", "1a", 0.5246, 0.5244, 0.8538], ["O", "1a", 0.5526, 0.8917, 0.6287], ["O", "1a", 0.5565, 0.4111, 0.3019], ["O", "1a", 0.634, 0.2762, 0.7395], ["O", "1a", 0.6369, 0.1441, 0.9835], ["O", "1a", 0.7081, 0.5321, 0.0859], ["O", "1a", 0.7288, 0.0342, 0.4295], ["O", "1a", 0.7492, 0.8934, 0.8451], ["O", "1a", 0.8251, 0.32, 0.3494], ["O", "1a", 0.8831, 0.6713, 0.9005], ["O", "1a", 0.897, 0.7467, 0.4428], ["O", "1a", 0.9368, 0.0675, 0.236]], "relaxed_in": "r²SCAN+U (U = 2.4 eV on Ni, 1 eV on Cr and 1.4 eV on Ti)", "starting_structure": "a calculated one from the Materials Project"}, "values": {"electron_mass_mₑ": 25, "electron_masses_by_direction_mₑ": {"at 19° from [1−1−1]": 14, "at 26° from [111]": 37, "at 6° from [110]": "over 50"}, "electron_density_of_states_mass_mₑ": 9.6, "effective_density_of_conduction_states_at_300_K_per_cm3": 7.4e+20, "conduction_bottom_at": "Γ", "distance_to_the_next_conduction_band_of_its_spin_eV": 0.06, "distance_to_the_conduction_bottom_of_the_other_spin_eV": 0.02, "hole_mass_mₑ": 13, "hole_masses_by_direction_mₑ": {"at 5° from [011]": 5.0, "at 4° from [01−1]": 43, "normal to the bc plane": "over 50"}, "hole_density_of_states_mass_mₑ": 7.9, "effective_density_of_valence_states_at_300_K_per_cm3": 5.5e+20, "valence_top_at": "zone-boundary point k = (0.5, 0, 0)", "distance_to_the_next_valence_band_of_its_spin_eV": 0.45, "distance_to_the_valence_top_of_the_other_spin_eV": 2.09}, "ground_state": {"method": "r²SCAN+U", "program": "dft", "energy_above_hull_meV_per_atom": 51, "magnetic_order": "ferromagnetic", "kind_of_order_is_decided_in_this_method": false}, "notes_on_the_results": {"notes": ["The valence band comes within 0.02 eV of its top at Γ too.", "Holes, whose edge lies at the zone-boundary point k = (0.5, 0, 0): 4.99 mₑ at 5° from [011], 42.6 at 4° from [01−1] and 690 normal to the bc plane, with a harmonic mean of 13.3. Their band comes within 0.02 eV of that edge at Γ, where the gap counts as direct. Their density-of-states mass, that of one band with both spins which would hold as many carriers as all their valleys do, is 7.87 mₑ. At the edge's own wavevector, the next band of its spin lies 0.50 eV lower. Among the states within 0.1 eV of the edge, that vertical distance falls to about 0.45 eV. The other spin's edge lies about 2.09 eV lower.", "The gap of these bands, 0.67 eV, is well under HSE06's, 1.88, but HSE06 can overstate the gaps of such compounds, so either may be the nearer.", "The remaining notes are on the crystal's structure and ground state.", "The crystal's relaxation began in space group R3 with 36 atoms in the primitive cell, and didn't keep that symmetry.", "The lowest calculated mixture of competing phases rests on the fitted energy of Ni, with which that metal's compounds are usually off by 0.1 eV for each of its atoms, and seldom by over 0.3. Alloys and other metal-rich compounds of Ni are left out in r²SCAN+U, and one of them might lower the mixture.", "The magnetic order is undecided, since the lowest states are too close to rank with confidence."], "on_the_method": {"known_error": "We have no test on magnets or on bands as narrow as its electrons' and holes', whose masses depend strongly on the functional and the U, and whose real carriers often hop as small polarons."}}, "run_times": {"this_property": ["r²SCAN+U single point with band energies, 7 runs (36 atoms, 120 k-points, spin-polarised): from 1.7 min (bands at 1 k-point) to 4.3 min (bands at 160 k-points) on 16 vCPUs (AMD EPYC), summing to 25 min.", "BoltzTraP2, band interpolation and Boltzmann transport (36 atoms, 16 bands, 325 irreducible k-points): 6 s on 4 vCPUs (AMD EPYC).", "Together these used 6.6 vCPU-hours."]}}